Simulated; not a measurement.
{"formula": "La2AgPtO6", "space_group": "C2/m", "property": "electronic permittivity and Born charges", "method": {"name": "HSE06 perturbation theory, with the ions held, on the structure from r²SCAN, in its magnetic order and averaged over that order's domains", "program": "dft", "known_error": "In our tests of HSE06 on 15 magnetic insulators, beside four in which it gave no value or didn't finish, the electronic permittivity was typically 6% from the measured one, and no crystal's mean error was much over 10%, except in two compounds of Eu, whose values were 20 and 51% too high, but no tested crystal had a moment on a 4d or 5d metal."}, "notes": ["The indices and the reflectance, at normal incidence, hold well below the gap and above the vibrations, and the polarisability is by Clausius and Mossotti's relation. A single permittivity is a mean over directions, and the single index and the reflectance follow from the mean electronic permittivity. The principal indices are listed lowest first, and the birefringence is their spread.", "Tensors have x along a and y in the plane of a and b, and a Born tensor is that of the atom at its site's listed position, with a row for each direction of the field. An element's sites are numbered in the structure's order.", "The structure's stability wasn't tested in HSE06.", "The values leave out spin–orbit coupling.", "The remaining notes are on the crystal's structure and ground state.", "r²SCAN can choose the wrong magnetic order, or give one to a crystal that really has none."], "caution": "Some of these results are doubtful; see the notes after them.", "structure": {"cell": {"a": 10.309, "b": 5.497, "c": 5.643, "beta": 119.99}, "sites": [["Ag", "2a", 0, 0, 0], ["La", "4i", 0.2448, 0, 0.7295], ["Pt", "2d", 0, 0.5, 0.5], ["O", "4i", 0.2874, 0, 0.1777], ["O", "8j", 0.0764, 0.255, 0.3354]], "relaxed_in": "r²SCAN", "starting_structure": "a calculated one from the Alexandria database"}, "values": {"electronic_permittivity": 6.92, "refractive_index": 2.63, "principal_refractive_indices": [2.291, 2.69, 2.876], "birefringence": 0.584, "reflectance_below_the_gap": 0.202, "electronic_polarisability_Å3_per_formula_unit": 21.9, "electronic_permittivity_tensor": [[5.73, 0, -1.11], [0, 7.23, 0], [-1.11, 0, 7.79]], "born_charges_e": [{"site": "Ag", "mean": 2.54, "tensor": [[1.45, 0, -0.51], [0, 2.67, 0], [-0.38, 0, 3.52]]}, {"site": "La", "mean": 4.21, "tensor": [[3.9, 0, 0.04], [0, 4.1, 0], [-0.22, 0, 4.62]]}, {"site": "Pt", "mean": 2.55, "tensor": [[4.05, 0, 0.75], [0, 2.18, 0], [-2.1, 0, 1.42]]}, {"site": "O1", "mean": -2.37, "tensor": [[-2.04, 0, -0.94], [0, -1.75, 0], [-0.16, 0, -3.32]]}, {"site": "O2", "mean": -2.19, "tensor": [[-2.31, 0.55, 0.39], [0.82, -2.39, -0.29], [0.81, -0.49, -1.88]]}]}, "ground_state": {"method": "r²SCAN", "program": "dft", "energy_above_hull_meV_per_atom": 54, "magnetic_order": "antiferromagnetic"}, "notes_on_the_results": {"notes": ["Where the gap without exact exchange is narrow or closed, as it is here, HSE06's electronic permittivity can be far off.", "The remaining notes are on the crystal's structure and ground state.", "Without a U, the gap in r²SCAN of a compound with moments on an open d shell can be several times too narrow."]}, "run_times": {"this_property": ["HSE06 single point (20 atoms, 32 k-points, spin-polarised): 77 s on 16 vCPUs (Intel Xeon).", "HSE06 DFPT permittivity and Born charges with their ground state (20 atoms, 32 k-points, further k-points of its own for the field's response, spin-polarised): 16 min on 32 vCPUs (Intel Xeon).", "Together these used 8.9 vCPU-hours."]}}